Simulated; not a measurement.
{"formula": "Ca4PBr5", "space_group": "C2/m", "property": "effective masses", "method": {"name": "r²SCAN+rVV10 without spin–orbit coupling or phonons, as the bare bands' conductivity masses, averaged over each edge's carriers at 300 K", "program": "The DFT code and BoltzTraP2 26.3.1", "known_error": "In our tests against HSE06 with spin–orbit coupling, r²SCAN's mean masses were 8% off for the electrons of 12 semiconductors and 13% off for the holes of nine, which were mostly too light."}, "notes": ["A carrier's mass is the harmonic mean over directions.", "The distance to the next band is the least at one k-point, among the states within 0.1 eV of the edge.", "Coordinates of k are in the reciprocal axes of the conventional cell.", "The remaining notes are on the crystal's structure and ground state.", "The gap of a halide in r²SCAN+rVV10 is typically 25 to 35% too narrow, by our tests."], "values": {"electron_mass_mₑ": 0.56, "electron_masses_by_direction_mₑ": {"along b": 0.35, "along c": 0.44, "normal to the bc plane": 3.9}, "electron_density_of_states_mass_mₑ": 0.89, "effective_density_of_conduction_states_at_300_K_per_cm3": 2.1e+19, "conduction_bottom_at": "zone-boundary point k = (1, 0, 0)", "distance_to_the_next_conduction_band_eV": 0.52, "hole_mass_mₑ": 1.1, "hole_masses_by_direction_mₑ": {"along b": 0.4, "at 3° from c": 5.8, "at 3° from the normal to the bc plane": 31}, "hole_density_of_states_mass_mₑ": 2.4, "effective_density_of_valence_states_at_300_K_per_cm3": 9.4e+19, "valence_top_at": "Γ", "distance_to_the_next_valence_band_eV": 0.36}, "structure": {"cell": {"a": 18.087, "b": 4.183, "c": 8.185, "beta": 105.25}, "sites": [["Ca", "4i", 0.1613, 0, 0.1012], ["Ca", "4i", 0.4975, 0, 0.7637], ["P", "2a", 0, 0, 0], ["Br", "2c", 0, 0, 0.5], ["Br", "4i", 0.3309, 0, 0.1521], ["Br", "4i", 0.3304, 0, 0.655]], "relaxed_in": "r²SCAN+rVV10", "starting_structure": "a calculated one from the Alexandria database"}, "ground_state": {"method": "r²SCAN+rVV10", "program": "dft", "energy_above_hull_meV_per_atom": 3, "magnetic_order": "none"}, "run_times": {"this_property": ["r²SCAN+rVV10 single point with band energies, 5 runs (10 atoms, 36 k-points): from 6 s (bands at 58 k-points) to 11 s (bands at 279 k-points) on 16 vCPUs (AMD EPYC), summing to 42 s.", "BoltzTraP2, band interpolation and Boltzmann transport (10 atoms, 4 bands, 567 irreducible k-points): 6 s on 4 vCPUs (Intel Xeon).", "Together these used 12 vCPU-minutes."]}}